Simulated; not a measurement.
{"formula": "NbB", "space_group": "Cmcm", "property": "plasma frequency and Fermi velocity", "method": {"name": "r²SCAN", "program": "The DFT code and BoltzTraP2 26.3.1", "known_error": "In our tests on 28 metals, its plasma frequencies missed the measured ones by 13% in the median and were mostly too high, most of all in the magnets Fe and FeSn, at 1.7 and 2.6 times the measured."}, "notes": ["BoltzTraP2 interpolated the bands from 1782 irreducible k-points. The sums over the Fermi surface are at 300 K, without spin–orbit coupling. The plasma frequency is Drude's, unscreened. All electrons are taken to have one mean free path λ, which isn't calculated. Correlations that make electrons heavier are left out."], "structure": {"cell": {"a": 3.299, "b": 8.744, "c": 3.166}, "sites": [["Nb", "4c", 0, 0.1453, 0.25], ["B", "4c", 0, 0.4417, 0.25]], "relaxed_in": "r²SCAN", "starting_structure": "a measured one from the Crystallography Open Database"}, "values": {"plasma_frequency_eV": 4.91, "rms_fermi_velocity_1e5_m_per_s": 6.82, "resistivity_times_mean_free_path_1e-16_ohm_m2": 14.4, "lowest_plasma_frequency_eV": 4.2, "highest_plasma_frequency_eV": 5.28, "resistivity_times_mean_free_path_along_best_axis_1e-16_ohm_m2": 12.7, "resistivity_times_mean_free_path_along_worst_axis_1e-16_ohm_m2": 19.0}, "ground_state": {"method": "r²SCAN", "program": "dft", "energy_above_hull_meV_per_atom": 0, "magnetic_order": "none"}, "notes_on_the_results": {"notes": ["The plasma frequency is 5.28 eV along c, 5.17 along b and 4.20 along a, with a root mean square of 4.91.", "The resistivity times λ is 12.7 × 10⁻¹⁶ Ω m² along c, 12.9 along b and 19.0 along a, with a harmonic mean of 14.4."]}, "run_times": {"this_property": ["r²SCAN single point with band energies, 4 runs (4 atoms, 972 k-points): from 6 s (bands at 320 k-points) to 9 s (bands at 688 k-points) on 4 vCPUs, summing to 29 s.", "r²SCAN single point with band energies (4 atoms, 972 k-points, bands at 1,782 k-points): 4 s on 16 vCPUs (AMD EPYC).", "BoltzTraP2, band interpolation and Boltzmann transport, 3 runs (4 atoms): from 7 s (3 bands, 268 irreducible k-points) to 20 s (4 bands, 1,782 irreducible k-points) on 4 vCPUs (Intel Xeon), summing to 36 s.", "Together these used 5.4 vCPU-minutes."]}}